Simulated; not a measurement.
{"formula": "BaPuV2O8", "space_group": "C2/m", "property": "relaxed structure and formation energy", "method": {"name": "r²SCAN", "program": "dft", "known_error": "On compounds of Pa to Cm in our tests, with or without rVV10, it missed over 50 measured formation enthalpies by 0.07 to 0.08 eV per atom and 147 volumes by 2.2% on average."}, "notes": ["The values with spin–orbit coupling rest on a further run, with no atom moved and the spins started along c. All the others leave it out. With Pa to Cm we haven't tested the coupling's effect on the formation energy against measurement, and it can differ much between functionals and between programs.", "The hull is built from a list of measured and predicted phases of these elements, in the same method. Most of those were relaxed by a learned potential and then loosely by DFT, which in a few left the potential's cell as it was.", "In our tests the cohesive energies of 22 transition metals missed by 0.4 eV per atom on average, and a compound carries its elements' errors in proportion.", "In our tests the cohesive energies of Th to Cm missed by up to 1 eV per atom.", "The density takes Pu's mass number as 244.", "A label such as O1 counts that element's sites, in the structure's order.", "The formation energy is relative to bcc Ba, distorted δ-Pu (not its usual form, antiferromagnetic in r²SCAN, unlike the real metal), bcc V and O₂ molecules.", "Our list of phases has no other structure of this formula, so none was compared.", "A partly filled 5f shell has several states in r²SCAN, and a calculation can end in one that is up to 0.1 eV per atom above the lowest, with another gap and another ranking of the magnetic orders.", "The moments on plutonium are the spins alone, without the orbital moment, which opposes the spin and is usually as large or larger. The real moments on plutonium, and their order, may be quite different, or they may vanish.", "Plutonium has no stable isotope, so this crystal is radioactive.", "r²SCAN can choose the wrong magnetic order, or give one to a crystal that really has none."], "caution": "Some of these results are doubtful; see the notes after them.", "values": {"formation_energy_eV_per_atom": -3.001, "energy_above_hull_meV_per_atom": 26, "cohesive_energy_eV_per_atom": 6.11, "band_gap_eV": 1.25, "gap_is_direct": false, "least_direct_gap_eV": 1.28, "density_g_per_cm3": 4.95, "volume_Å3_per_atom": 17.09, "magnetic_order": "ferromagnetic", "kind_of_order_is_decided_in_this_method": false, "net_moment_μB_per_formula_unit": 4.0, "formation_energy_with_spin_orbit_eV_per_atom": -3.017, "band_gap_with_spin_orbit_eV": 1.24, "dimensions_of_bonding": 3, "is_polar": false, "nearest_neighbours_Å": {"V–O": 1.65, "Pu–O": 2.19, "Ba–O": 2.74}, "neighbours": {"Ba": "10 O (4 at 2.74, 2 at 2.79 and 4 at 3.41 Å)", "Pu": "6 O (2 at 2.19 and 4 at 2.24 Å) [PuO₆ octahedron, angles 80 to 100°]", "V": "4 O (1 at 1.65, 1 at 1.71 and 2 at 1.74 Å) [VO₄ tetrahedron, angles 107 to 114°]", "O1": "1 V at 1.71 Å and 1 Pu at 2.19 Å", "O2": "1 V at 1.65 Å and 3 Ba (1 at 2.79 and 2 at 3.41 Å)", "O3": "1 V at 1.74 Å, 1 Pu at 2.24 Å and 1 Ba at 2.74 Å"}, "shortest_distances_of_other_pairs_Å": {"Pu–V": 3.62, "Ba–V": 3.75}, "lowest_mixture_of_other_formulas": [{"formula": "BaV2O6", "space_group": "C222", "share_of_atoms": 0.75, "formation_energy_eV_per_atom": -2.843, "structure_is_from": "the Materials Project"}, {"formula": "PuO2", "space_group": "Fm-3m", "share_of_atoms": 0.25, "formation_energy_eV_per_atom": -3.581, "structure_is_from": "the Materials Project"}], "energy_above_that_mixture_meV_per_atom": 26}, "structure": {"cell": {"a": 8.783, "b": 5.776, "c": 8.092, "beta": 92.5}, "sites": [["Ba", "2a", 0, 0, 0], ["Pu", "2c", 0, 0, 0.5], ["V", "4i", 0.3776, 0, 0.7299], ["O", "4i", 0.2435, 0, 0.5707], ["O", "4i", 0.3046, 0, 0.915], ["O", "8j", -0.0149, 0.249, 0.711]], "relaxed_in": "r²SCAN", "before_relaxation": {"source": "a calculated one from the Open Quantum Materials Database", "left_out_as_compressed": true, "compared_with": "the relaxed cell, which is over 3% larger"}}, "notes_on_the_results": {"notes": ["DFT reaches this structure both by itself and after a learned potential has taken the relaxation's first steps. No distortion of lower symmetry was looked for, except any that an order of spins or orbitals brings, so the crystal may be unstable against one.", "Another state ties with parallel spins, which are shown by convention.", "Through its 10 O, Ba shares edges with 6 Ba, 2 Pu and 4 V, and corners with 2 V. Through its 6 O, Pu shares edges with 2 Ba, and corners with 6 V. Through its 4 O, V shares edges with 2 Ba, and corners with 1 Ba and 3 Pu.", "The magnetic order is undecided, since the lowest states are too close to rank with confidence.", "The band gap is indirect, from the zone-boundary point k = (1, 0, 0) to Γ. Both edges of the gap belong to the majority spin. The least direct gap within one spin lies at the zone-boundary point k = (0.5, 0.5, 0). r²SCAN puts the filled 5f levels of plutonium too high and the empty ones too low, so the real gap may be much wider than r²SCAN's, as it was by 1.5 to 2 eV in our tests of three dioxides. Here k is in the reciprocal axes of the conventional cell."]}, "run_times": {"relaxation_and_ground_state": ["The learned potential PET-OMat, first guess at the structure, which DFT may not use (12 atoms): 8 s on 4 vCPUs (Intel Xeon).", "r²SCAN single point, 9 runs (spin-polarised): from 21 s (12 atoms, 64 k-points, light settings) to 43 s (24 atoms, 24 k-points, light settings) on 4 vCPUs, summing to 4.9 min.", "r²SCAN single point, 5 runs (spin-polarised): from 23 s (24 atoms, 24 k-points, light settings) to 1.7 min (24 atoms, 120 k-points) on 16 vCPUs (Intel Xeon), summing to 3.7 min.", "r²SCAN relaxation, 3 runs (12 atoms, spin-polarised): from 14 s (36 k-points, 2 steps) to 66 s (48 k-points, 9 steps) on 16 vCPUs (Intel Xeon), summing to 2.1 min.", "r²SCAN single point with band energies, 2 runs (12 atoms, 240 k-points, spin-polarised): 36 s (bands at 104 k-points) and 39 s (bands at 65 k-points) on 16 vCPUs (Intel Xeon).", "r²SCAN single point with band energies (12 atoms, 36 k-points, bands at 18 k-points, spin-polarised): 31 s on 4 vCPUs (Intel Xeon).", "r²SCAN+SOC single point with band energies (12 atoms, 36 k-points, bands at 18 k-points): 54 s on 16 vCPUs (Intel Xeon).", "Together these used 2.5 vCPU-hours."]}}